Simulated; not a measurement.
{"formula": "Co4NiPt3", "space_group": "Immm", "property": "orbital make-up of the electronic states", "method": {"name": "r²SCAN, with Löwdin's projections of the states", "program": "our DFT code", "known_error": "In our tests on 61 crystals, our DFT code and VASP agreed within 0.05 eV on a centre and 1 point on a share nine times in ten, but another choice of orbitals often changes a share by 10 to 60% of itself, and typically moves a centre by 0.1 eV, or by 0.3 for an early metal's d and 0.7 for a metal's p."}, "notes": ["Our DFT code projects the states on free atoms' orbitals, made orthogonal by Löwdin's method, and our own script averages over energy, so counts and shares are approximate.", "A shell's centre is the mean energy of the middle 80% of its filled states, over all its element's atoms, and its marks are the means around their 10% and 90% points. Its count includes its share of the bonds, so a formally empty shell has one too.", "Energies are from the Fermi level, and states are counted down to −12 eV. A shell may have gaps between its marks, so its centre is a mean and needn't be a level. Weight in a distant band can pull a mark far out, and the centre too.", "Densities of states are of both spins, and are converged to about 5%, except beside narrow peaks and in dips. Those at the Fermi level are averaged over about 0.1 eV, so beside a steep edge they take in its tail.", "The rest of the states lies in shells that aren't named, such as most elements' outer s, or in no orbital, as between the atoms. Most metals' empty p shells aren't projected on, so their neighbours' counts and shares take in part of that weight.", "These states are calculated without spin–orbit coupling, which would split Pt 5d.", "The remaining notes are on the crystal's structure and ground state.", "r²SCAN puts the magnetic metals Cr, Fe and Co too low in energy beside many of their compounds, so one that has been made can seem unstable, most of all where that element is among its competing phases.", "r²SCAN can give a metal moments that are too large, or that the real one lacks, and can choose the wrong order."], "structure": {"cell": {"a": 3.647, "b": 3.788, "c": 14.681}, "sites": [["Co", "4i", 0, 0, 0.2505], ["Co", "4j", 0.5, 0, 0.3644], ["Ni", "2a", 0, 0, 0], ["Pt", "2c", 0.5, 0.5, 0], ["Pt", "4j", 0.5, 0, 0.1287]], "relaxed_in": "r²SCAN", "starting_structure": "a calculated one from the Alexandria database"}, "values": {"filled_shells": {"Co 3d": {"electrons_per_atom": 7.7, "centre_eV": -2.83, "lower_mark_eV": -5.2, "upper_mark_eV": -0.8}, "Ni 3d": {"electrons_per_atom": 8.8, "centre_eV": -2.04, "lower_mark_eV": -4.4, "upper_mark_eV": -0.7}, "Pt 5d": {"electrons_per_atom": 9.0, "centre_eV": -3.85, "lower_mark_eV": -6.1, "upper_mark_eV": -1.1}}, "states_at_the_fermi_level_per_eV_per_atom": 0.77, "mean_states_per_eV_per_atom_in_ranges_from_the_fermi_level": {"−1.5 to 0 eV": 1.26, "−0.3 to 0 eV": 0.7, "0 to 0.3 eV": 0.72, "0 to 1.5 eV": 0.92}, "shares_at_the_fermi_level_percent": {"Co 3d": 58, "Pt 5d": 17, "Ni 3d": 14, "the rest": 10}, "states_at_the_fermi_level_per_eV_per_atom_of_its_element": {"Co 3d": 0.9, "Ni 3d": 0.89, "Pt 5d": 0.36}}, "ground_state": {"method": "r²SCAN", "program": "our DFT code", "energy_above_hull_meV_per_atom": 20, "magnetic_order": "ferromagnetic"}, "notes_on_the_results": {"notes": ["Within 1.5 eV of the Fermi level the density of states, per eV and atom and averaged over about 0.1 eV, is highest (1.99) at the lower end of that range. Within 1.5 eV of the Fermi level it is lowest (0.42) at the upper end of that range."]}, "run_times": {"this_property": ["Our DFT code, r²SCAN single point with density of states (8 atoms, 10×10×10 k-mesh, 19×19×19 k-mesh for the density of states, spin-polarised): 1.8 min on 16 vCPUs (AMD EPYC)."]}}